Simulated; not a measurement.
{"material": "amorphous Ti₃₈Nb₂₂Pb₂₂La₁₈ oxide", "family": "optical oxide films and glasses", "design": {"base": "Ti", "second": "Nb", "second_percent": 22, "third": "Pb", "third_percent": 22, "fourth": "La", "fourth_percent": 18}, "nominal_atomic_percent": {"La": 6.43, "Nb": 7.86, "O": 64.29, "Pb": 7.86, "Ti": 13.57}, "method": "One cell of this glass, which learned potentials quenched from the melt and DFT then relaxed. One cell's values scatter about the glass's. Springs kept the hot anions from pairing. So fast a quench leaves more disorder than a real glass has, and the composition may really crystallise or unmix. VASP then calculated the cells in r²SCAN+rVV10 at one k-point, without spin. A cell counts as relaxed if no force is over 0.15 eV/Å. A learned potential proposes how the ions follow a strain or a field, and directions in which it slides are pinned. That can leave one cell's modulus a fifth too high. The moduli are Voigt's averages, an upper bound. Neighbours are counted within 1.32 times the cation's usual distance to its three nearest anions, and their means are over the cations. The mean bond length averages each kind of bond's median. The formation energy is from the elements' crystals and molecules, whose runs had their own cutoff and k-meshes, with no correction. The electrons' responses are plain r²SCAN's. The spectrum is of independent electrons on a finer mesh, with the empty bands raised by HSE06's shift. Tauc's line is fitted where α is 30,000 to 200,000 per cm, and no gap is given where it ends well below the cells' lowest transitions. The index is at 633 nm, from ε∞ in a finite field, with that spectrum's dispersion.", "check_against_measurements": {"summary": "Against measurements on dense films and bulk glasses of oxides and oxynitrides, this method's mean error, and its root-mean-square error in a change, were: density 1% low and 5% (45 cases); Young's modulus 18% low and 21% (29 cases); index 1% high and 3% (34 cases); dielectric constant κ 3% low and 37% (76 cases); Tauc gap 13% low and 23% (31 cases, and 1 with no value). Over amorphous materials of all sorts, they were 1% high and 2% for 50 bond lengths, and 1% high and 13% for 53 coordination numbers. No formation energy or thermal conductivity was compared.", "properties": {"density": {"bar": "met", "least_change_taken_as_resolved": "12%"}, "Young's modulus": {"bar": "missed, with an error in a change of 21% (23% among films), against a bar of 11% and 64% for predicting no change", "least_change_taken_as_resolved": "26%"}, "refractive index": {"bar": "missed, with an error in a change of 4.1% among films, against a bar of 3.5% and 19% for predicting no change", "least_change_taken_as_resolved": "7%"}, "dielectric constant κ": {"bar": "missed, with an error in a change of 37% (45% among films), against a bar of 15% and 90% for predicting no change", "least_change_taken_as_resolved": "57%"}, "Tauc gap": {"bar": "missed, with an error in a change of 23%, against a bar of 9% and 39% for predicting no change", "least_change_taken_as_resolved": "26%"}, "mean bond length": {"bar": "missed, with an error in a change of 2.7% among films, against a bar of 2% and 22% for predicting no change", "least_change_taken_as_resolved": "4%"}, "mean coordination number": {"bar": "missed, with an error in a change of 13% (15% among films), against a bar of 10% and 69% for predicting no change", "least_change_taken_as_resolved": "17%"}}}, "atoms_in_the_cell": {"La": 6, "Nb": 8, "O": 62, "Pb": 7, "Ti": 13}, "density_g_per_cm3": 5.548, "youngs_modulus_gpa": 71.674, "mean_coordination": 5.824, "mean_bond_length_angstrom": 2.183, "formation_energy_ev_per_atom": -3.015, "static_dielectric_constant": 27.861, "refractive_index": 2.246, "tauc_gap_ev": 3.787, "bulk_modulus_gpa": 63.448, "shear_modulus_gpa": 27.321, "electronic_dielectric_constant": 4.772, "hse06_gap_between_levels_at_gamma_ev": 3.796, "failures": [], "structure_from_the_learned_potential": {"cubic_cell_side_angstrom": 11.194, "positions_angstrom": {"La": [[1.606, 4.533, 4.057], [6.853, 2.425, 1.811], [4.087, 10.978, 0.877], [3.984, 3.305, 6.845], [8.976, 4.817, 4.82], [9.755, 1.546, 10.494]], "Nb": [[5.097, 11.157, 7.086], [0.559, 9.98, 0.409], [5.211, 4.855, 3.978], [5.91, 10.093, 3.876], [6.982, 5.535, 7.627], [10.44, 7.837, 2.998], [5.582, 8.115, 11.061], [3.823, 3.536, 0.705]], "O": [[5.96, 7.076, 7.382], [5.21, 9.835, 5.735], [3.825, 6.07, 3.833], [11.18, 2.325, 1.151], [3.996, 3.343, 4.396], [1.979, 1.272, 8.285], [8.74, 3.386, 0.769], [7.508, 8.556, 10.195], [0.319, 11.097, 9.851], [8.485, 0.835, 2.737], [10.294, 1.991, 8.073], [3.79, 10.318, 8.122], [5.64, 4.116, 8.395], [10.769, 8.598, 10.165], [7.746, 0.263, 0.049], [6.271, 8.25, 3.542], [11.177, 5.409, 5.776], [6.563, 10.417, 8.074], [10.122, 10.785, 0.9], [2.723, 5.442, 6.843], [3.996, 1.097, 5.877], [6.907, 1.336, 6.469], [4.631, 7.235, 9.825], [10.795, 9.426, 3.902], [1.354, 3.169, 6.434], [4.923, 1.572, 8.395], [0.469, 8.403, 1.417], [9.297, 6.068, 2.063], [3.384, 4.706, 10.622], [2.311, 3.777, 1.876], [10.69, 3.946, 3.302], [6.393, 10.441, 1.972], [7.381, 3.051, 3.993], [5.836, 0.983, 3.991], [1.257, 9.519, 8.112], [2.75, 1.922, 0.133], [5.677, 4.805, 5.804], [10.17, 8.867, 7.11], [5.445, 2.59, 11.031], [0.513, 5.502, 8.768], [0.518, 0.193, 6.021], [4.273, 8.461, 1.198], [8.162, 3.818, 6.98], [0.02, 5.035, 0.39], [1.552, 11.148, 1.579], [4.264, 1.764, 2.165], [7.756, 2.051, 9.074], [3.964, 10.568, 3.397], [2.403, 9.915, 10.653], [1.964, 1.746, 3.575], [6.743, 6.996, 0.996], [5.148, 4.244, 2.005], [7.624, 10.509, 4.565], [8.982, 7.359, 4.194], [9.274, 1.759, 5.528], [5.499, 9.973, 10.511], [0.685, 6.785, 3.496], [6.94, 5.644, 3.518], [8.725, 8.741, 1.981], [7.649, 5.68, 9.292], [9.05, 10.661, 9.046], [8.352, 6.264, 6.571]], "Pb": [[8.052, 8.5, 6.201], [10.815, 0.705, 3.875], [2.99, 8.114, 3.025], [1.556, 6.251, 10.565], [3.886, 7.544, 7.679], [0.834, 9.071, 5.88], [9.023, 6.783, 10.73]], "Ti": [[0.651, 1.609, 7.131], [10.136, 4.308, 1.554], [6.042, 2.621, 9.305], [8.517, 2.141, 7.257], [1.625, 1.932, 1.633], [7.331, 10.279, 9.726], [10.572, 9.646, 8.757], [2.167, 10.738, 9.009], [0.992, 4.974, 7.161], [7.557, 7.163, 2.652], [3.811, 1.348, 3.895], [7.567, 1.326, 4.704], [8.274, 10.578, 1.659]]}}, "structure_relaxed_by_dft": {"cubic_cell_side_angstrom": 11.158, "positions_angstrom": {"La": [[1.619, 4.502, 4.075], [6.84, 2.431, 1.781], [4.075, 10.942, 0.89], [3.938, 3.286, 6.852], [8.947, 4.798, 4.805], [9.724, 1.549, 10.444]], "Nb": [[5.121, 11.113, 7.042], [0.558, 9.952, 0.399], [5.219, 4.816, 3.987], [5.874, 10.047, 3.854], [6.95, 5.515, 7.605], [10.418, 7.794, 2.987], [5.571, 8.083, 10.99], [3.807, 3.531, 0.704]], "O": [[5.967, 7.084, 7.364], [5.179, 9.756, 5.718], [3.819, 6.016, 3.834], [11.146, 2.346, 1.129], [3.989, 3.305, 4.407], [2.003, 1.281, 8.257], [8.719, 3.396, 0.746], [7.493, 8.527, 10.147], [0.336, 11.077, 9.816], [8.441, 0.857, 2.756], [10.256, 1.996, 8.044], [3.81, 10.272, 8.1], [5.591, 4.101, 8.378], [10.755, 8.58, 10.132], [7.726, 0.286, 0.059], [6.221, 8.216, 3.501], [11.13, 5.402, 5.76], [6.571, 10.353, 8.027], [10.088, 10.776, 0.903], [2.691, 5.418, 6.821], [3.963, 1.068, 5.862], [6.86, 1.302, 6.442], [4.597, 7.221, 9.758], [10.757, 9.381, 3.909], [1.343, 3.168, 6.416], [4.908, 1.553, 8.366], [0.442, 8.37, 1.406], [9.271, 6.051, 2.049], [3.364, 4.707, 10.587], [2.293, 3.774, 1.878], [10.646, 3.919, 3.3], [6.365, 10.438, 1.962], [7.292, 3.071, 3.988], [5.794, 0.983, 3.97], [1.285, 9.479, 8.094], [2.73, 1.916, 0.121], [5.663, 4.8, 5.816], [10.164, 8.833, 7.083], [5.406, 2.551, 10.998], [0.489, 5.502, 8.771], [0.514, 0.191, 6.017], [4.283, 8.432, 1.178], [8.107, 3.788, 6.954], [0.049, 5.053, 0.395], [1.538, 11.113, 1.594], [4.204, 1.767, 2.162], [7.717, 2.006, 9.036], [3.937, 10.526, 3.387], [2.391, 9.878, 10.63], [1.935, 1.757, 3.59], [6.734, 6.96, 0.966], [5.132, 4.219, 2.001], [7.584, 10.471, 4.55], [8.941, 7.329, 4.173], [9.22, 1.762, 5.493], [5.494, 9.958, 10.472], [0.697, 6.756, 3.498], [6.914, 5.639, 3.51], [8.676, 8.724, 1.976], [7.607, 5.608, 9.285], [9.038, 10.635, 9.015], [8.345, 6.237, 6.58]], "Pb": [[8.037, 8.472, 6.179], [10.784, 0.697, 3.855], [3.004, 8.079, 3.026], [1.583, 6.288, 10.531], [3.885, 7.59, 7.595], [0.868, 9.027, 5.849], [9.026, 6.711, 10.676]], "Ti": [[0.656, 1.605, 7.12], [10.136, 4.276, 1.541], [6.015, 2.61, 9.278], [8.473, 2.114, 7.224], [1.624, 1.933, 1.633], [7.315, 10.251, 9.694], [10.561, 9.628, 8.718], [2.193, 10.711, 8.979], [0.966, 4.971, 7.161], [7.533, 7.139, 2.616], [3.78, 1.35, 3.912], [7.529, 1.324, 4.657], [8.252, 10.553, 1.657]]}}, "run_times": ["melt and quench on the learned potential PET-MAD-S 1.6 (with VASP's single points, to correct its pressure), 6 runs (96 to 101 atoms): 8,736 to 11,378 s each on 4 vCPUs (AMD EPYC).", "r²SCAN+rVV10 relaxation in VASP, 6 runs (96 to 101 atoms): 814 to 2,013 s each on 16 vCPUs (AMD EPYC).", "r²SCAN response to a field in VASP, 4 runs (96 to 101 atoms): 3,837 to 5,270 s each on 16 vCPUs (AMD EPYC).", "r²SCAN response to a field in VASP (again, by damped steps, as the Born charges had missed their sum rule), 3 runs (96 to 101 atoms): 2,814 to 6,388 s each on 16 vCPUs (AMD EPYC).", "r²SCAN+rVV10 force constants in VASP, 4 runs (96 to 101 atoms): 652 to 1,597 s each on 16 vCPUs (AMD EPYC, Intel Xeon).", "r²SCAN+rVV10 elastic constants in VASP, 6 runs (96 to 101 atoms): 1,221 to 3,223 s each on 16 vCPUs (AMD EPYC).", "HSE06 levels in VASP, 4 runs (96 to 101 atoms): 249 to 753 s each on 16 vCPUs (AMD EPYC).", "r²SCAN optical spectrum in VASP, 4 runs (96 to 101 atoms): 990 to 1,821 s each on 16 vCPUs (AMD EPYC)."]}